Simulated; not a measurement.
{"formula": "Ti3Pd2Pt", "space_group": "P4/mmm", "property": "plasma frequency and Fermi velocity", "method": {"name": "r²SCAN", "program": "The DFT code and BoltzTraP2 26.3.1", "known_error": "In our tests on 28 metals, its plasma frequencies missed the measured ones by 13% in the median and were mostly too high, most of all in the magnets Fe and FeSn, at 1.7 and 2.6 times the measured."}, "notes": ["BoltzTraP2 interpolated the bands from 1950 irreducible k-points. The sums over the Fermi surface are at 300 K, without spin–orbit coupling. The plasma frequency is Drude's, unscreened. All electrons are taken to have one mean free path λ, which isn't calculated. Correlations that make electrons heavier are left out.", "These are the figures of the magnetic order that is given, and can change much with that order.", "The remaining notes are on the crystal's structure and ground state.", "r²SCAN can give a metal moments that are too large, or that the real one lacks, and can choose the wrong order."], "caution": "The crystal's structure or ground state is in some doubt; see the notes after the results.", "values": {"plasma_frequency_eV": 4.63, "rms_fermi_velocity_1e5_m_per_s": 4.13, "resistivity_times_mean_free_path_1e-16_ohm_m2": 9.97, "lowest_plasma_frequency_eV": 4.57, "highest_plasma_frequency_eV": 4.75, "resistivity_times_mean_free_path_along_best_axis_1e-16_ohm_m2": 9.92, "resistivity_times_mean_free_path_along_worst_axis_1e-16_ohm_m2": 9.99}, "structure": {"cell": {"a": 2.826, "c": 11.581}, "sites": [["Ti", "1a", 0, 0, 0], ["Ti", "2g", 0, 0, 0.3343], ["Pd", "2h", 0.5, 0.5, 0.1659], ["Pt", "1d", 0.5, 0.5, 0.5]], "relaxed_in": "r²SCAN", "starting_structure": "a calculated one from the Alexandria database"}, "ground_state": {"method": "r²SCAN", "program": "dft", "energy_above_hull_meV_per_atom": 37, "magnetic_order": "antiferromagnetic", "kind_of_order_is_decided_in_this_method": false}, "notes_on_the_results": {"notes": ["The plasma frequency is 4.57 eV in the ab plane and 4.75 along c, with a root mean square of 4.63. On their own k-mesh, these sums have 0.74 states per eV and atom at the Fermi level.", "The resistivity times λ is 9.99 × 10⁻¹⁶ Ω m² in the ab plane and 9.92 along c, with a harmonic mean of 9.97.", "The remaining notes are on the crystal's structure and ground state.", "The magnetic order is undecided, since the lowest states are too close to rank with confidence."]}, "run_times": {"this_property": ["r²SCAN single point with band energies, 14 runs (12 atoms, 648 k-points, spin-polarised): from 23 s (bands at 64 k-points) to 60 s (bands at 390 k-points) on 16 vCPUs (AMD EPYC), summing to 11 min.", "BoltzTraP2, band interpolation and Boltzmann transport, 5 runs (12 atoms, 26 bands): from 7 s (64 irreducible k-points) to 34 s (1,950 irreducible k-points) on 4 vCPUs (AMD EPYC), summing to 72 s.", "Together these used 3.0 vCPU-hours."]}}